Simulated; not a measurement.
{"formula": "RbMgMnBr5", "space_group": "C2/c", "property": "relaxed structure and formation energy", "method": {"name": "r²SCAN+U+rVV10 (U = 1.7 eV on Mn)", "program": "dft", "known_error": "On oxides and halides with a U in our tests, it missed measured formation enthalpies by 0.03 eV per atom and volumes by 2% on average. Its competing phases and elements may have used any of our builds. Put on one zero, their energies agreed within 0.13 meV per atom in nine of ten, but about one magnetic run in fifty ended in another state."}, "notes": ["A learned potential took the relaxation's first steps, and DFT finished it. No distortion of lower symmetry was looked for, except any that an order of spins or orbitals brings, so the crystal may be unstable against one.", "The hull is built from a list of measured and predicted phases of these elements, in the same method. Most of those were relaxed by a learned potential and then loosely by DFT, which in a few left the potential's cell as it was.", "The energies of the metals with a U, and of O₂, F₂ and Cl₂, each have a shift that is fitted to measured formation enthalpies.", "A label such as Br1 counts that element's sites, in the structure's order.", "The formation energy is relative to bcc Rb, hcp Mg, Mn's fitted energy and solid Br₂.", "Our list of phases has no other structure of this formula, so none was compared.", "Its gap is called direct or indirect in the zone of the magnetic cell, which is twice as large as the crystal's primitive cell and folds its bands.", "In our tests on five chlorides and bromides, the gap in r²SCAN with a U was up to 1.5 eV too narrow.", "r²SCAN+U+rVV10 can choose the wrong magnetic order, or give one to a crystal that really has none."], "values": {"formation_energy_eV_per_atom": -1.572, "energy_above_hull_meV_per_atom": 59, "band_gap_eV": 4.25, "gap_is_direct": true, "least_direct_gap_eV": 4.25, "density_g_per_cm3": 3.7, "volume_Å3_per_atom": 31.62, "magnetic_order": "antiferromagnetic", "kind_of_order_is_decided_in_this_method": true, "net_moment_μB_per_formula_unit": 0.0, "dimensions_of_bonding": 3, "is_polar": false, "nearest_neighbours_Å": {"Mn–Br": 2.5, "Mg–Br": 2.57, "Rb–Br": 3.33}, "neighbours": {"Rb": "9 Br at 3.33 to 4.02 Å", "Mg": "6 Br (2 at 2.57, 2 at 2.70 and 2 at 2.80 Å) [MgBr₆ octahedron, angles 85 to 95°]", "Mn": "4 Br (2 at 2.50 and 2 at 2.53 Å) [MnBr₄ tetrahedron, angles 101 to 116°]", "Br1": "2 Mg at 2.57 Å (140° apart) and 1 Rb at 3.38 Å", "Br2": "1 Mn at 2.50 Å, 1 Mg at 2.70 Å and 2 Rb at 3.33 and 3.66 Å", "Br3": "1 Mn at 2.53 Å, 1 Mg at 2.80 Å and 2 Rb at 3.47 and 4.02 Å"}, "lowest_mixture_of_other_formulas": [{"formula": "RbMnBr3", "space_group": "Pnma", "share_of_atoms": 0.625, "formation_energy_eV_per_atom": -1.585, "structure_is_by_analogy": true}, {"formula": "MgBr2", "space_group": "P-3m1", "share_of_atoms": 0.375, "formation_energy_eV_per_atom": -1.71, "structure_is_from": "the Materials Project"}], "energy_above_that_mixture_meV_per_atom": 59}, "structure": {"cell": {"a": 9.1, "b": 12.28, "c": 9.676, "beta": 110.63}, "sites": [["Rb", "4e", 0, 0.3466, 0.25], ["Mg", "4a", 0, 0, 0], ["Mn", "4e", 0, 0.6857, 0.25], ["Br", "4e", 0, 0.0711, 0.25], ["Br", "8f", 0.115, 0.1985, 0.601], ["Br", "8f", 0.1932, 0.4289, 0.9494]], "relaxed_in": "r²SCAN+U+rVV10 (U = 1.7 eV on Mn)", "before_relaxation": {"source": "a calculated one from the Alexandria database", "space_group": "C2/c", "cell": {"a": 9.397, "b": 12.539, "c": 9.921, "beta": 112.18}, "sites": [["Rb", "4e", 0, 0.3419, 0.25], ["Mg", "4a", 0, 0, 0], ["Mn", "4e", 0, 0.6883, 0.25], ["Br", "4e", 0, 0.0672, 0.25], ["Br", "8f", 0.1071, 0.199, 0.6014], ["Br", "8f", 0.1936, 0.43, 0.9343]]}}, "notes_on_the_results": {"notes": ["The lowest orders that were compared lie within 1 meV per magnetic atom of each other, so in this method the crystal would order only below about 10 K, if at all, unless other pairs of spins couple more strongly.", "Through its 6 Br, Mg shares corners with 2 Mg (Mg–Br–Mg 140°) and 4 Mn. Through its 4 Br, Mn shares corners with 4 Mg. That count leaves out Rb.", "Occupations of the d shells' natural orbitals, out of 1 for each spin, with U = 1.7 eV on Mn: Mn, majority 1.00 × 3, 0.99 × 2 and minority 0.08, 0.07, 0.06, 0.04, 0.03."]}, "run_times": {"relaxation_and_ground_state": ["The learned potential PET-OMat, first guess at the structure, which DFT may not use (16 atoms): 7 s on 4 vCPUs (AMD EPYC).", "r²SCAN+U+rVV10 single point, 17 runs (spin-polarised): from 5 s (16 atoms, 36 k-points, light settings) to 49 s (32 atoms, 18 k-points, light settings) on 16 vCPUs, summing to 3.5 min.", "r²SCAN+U+rVV10 relaxation (16 atoms, 3×3×3 k-mesh, spin-polarised, 5 steps): 10 s on 16 vCPUs (AMD EPYC).", "r²SCAN+U+rVV10 single point with band energies, 2 runs (32 atoms, 48 k-points, spin-polarised): 27 s (bands at 20 k-points) and 2.4 min (bands at 55 k-points) on 16 vCPUs.", "Together these used 1.7 vCPU-hours."]}}